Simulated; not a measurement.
{"formula": "Nb2MnGa3", "space_group": "R-3m", "property": "Bader charges", "method": {"name": "r²SCAN, with Bader's analysis of the density", "program": "our DFT code", "known_error": "In our tests on over 100 crystals, our DFT code's and VASP's mean charges of an element differed by 0.01 e in the median, and by about 0.3 e at most, in perchlorates, where our DFT code's match a calculation with all the electrons."}, "notes": ["A Bader charge is not an oxidation state: in a salt it's usually smaller, and in an alloy it also counts how the atoms share the space.", "Our own script averages the atoms' charges, and gives any maximum of the density on a bond between two like atoms of a non-metal or metalloid to those atoms.", "Electrons between the atoms, as in an electride, count as an atom's unless the density has a maximum there.", "The remaining notes are on the crystal's structure and ground state.", "r²SCAN can give a metal moments that are too large, or that the real one lacks, and can choose the wrong order."], "values": {"mean_charges_e": {"Nb": 0.67, "Mn": 0.05, "Ga": -0.46}, "mean_basin_volumes_Å3": {"Nb": 16.6, "Mn": 12.8, "Ga": 15.1}}, "structure": {"cell": {"a": 5.094, "c": 12.193}, "sites": [["Nb", "6c", 0, 0, 0.3754], ["Mn", "3a", 0, 0, 0], ["Ga", "9d", 0.5, 0, 0.5]], "relaxed_in": "r²SCAN", "starting_structure": "a calculated one from the Alexandria database"}, "ground_state": {"method": "r²SCAN", "program": "our DFT code", "energy_above_hull_meV_per_atom": 13, "magnetic_order": "antiferromagnetic"}, "run_times": {"this_property": ["Our DFT code, r²SCAN single point with Bader charges (24 atoms, 256 k-points, spin-polarised): 2.8 min on 16 vCPUs (AMD EPYC)."]}}